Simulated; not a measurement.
{"formula": "Sr2Mg3Zn2", "space_group": "C2/m", "property": "Bader charges", "method": {"name": "r²SCAN, with Bader's analysis of the density", "program": "our DFT code", "known_error": "In our tests on over 100 crystals, our DFT code's and VASP's mean charges of an element differed by 0.01 e in the median, and by about 0.3 e at most, in perchlorates, where our DFT code's match a calculation with all the electrons."}, "notes": ["Sites are numbered by element in the order of the structure's list, and are given only where an element's atoms differ by 0.05 e or more.", "A Bader charge is not an oxidation state: in a salt it's usually smaller, and in an alloy it also counts how the atoms share the space.", "Our own script averages the atoms' charges, and gives any maximum of the density on a bond between two like atoms of a non-metal or metalloid to those atoms.", "Electrons between the atoms, as in an electride, count as an atom's unless the density has a maximum there."], "structure": {"cell": {"a": 11.678, "b": 4.596, "c": 8.053, "beta": 118.36}, "sites": [["Sr", "4i", 0.3634, 0, 0.2255], ["Mg", "2a", 0, 0, 0], ["Mg", "4i", 0.145, 0, 0.4315], ["Zn", "4i", 0.3596, 0, 0.7982]], "relaxed_in": "r²SCAN", "starting_structure": "a calculated one from the Alexandria database"}, "values": {"mean_charges_e": {"Sr": 1.24, "Mg": 0.8, "Zn": -2.44}, "charges_of_unlike_sites_e": {"Mg1": 1.04, "Mg2": 0.69}, "mean_basin_volumes_Å3": {"Sr": 23.4, "Mg": 17.4, "Zn": 45.5}}, "ground_state": {"method": "r²SCAN", "program": "our DFT code", "energy_above_hull_meV_per_atom": 17, "magnetic_order": "none"}, "run_times": {"this_property": ["Our DFT code, r²SCAN single point with Bader charges (7 atoms, 450 k-points): 26 s on 4 vCPUs (AMD EPYC)."]}}